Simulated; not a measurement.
{"formula": "Cr(PO4)F", "space_group": "P-1", "property": "relaxed structure and formation energy", "method": {"name": "r²SCAN+U (U = 1 eV on Cr)", "program": "dft", "known_error": "On oxides and halides with a U in our tests, it missed measured formation enthalpies by 0.03 eV per atom and volumes by 1% on average. Its competing phases and elements may have used any of our builds. Put on one zero, their energies agreed within 0.13 meV per atom in nine of ten, but about one magnetic run in fifty ended in another state."}, "notes": ["DFT took every step of the relaxation. No distortion of lower symmetry was looked for, except any that an order of spins or orbitals brings, so the crystal may be unstable against one.", "The hull is built from a list of measured and predicted phases of these elements, in the same method. Most of those were relaxed by a learned potential and then loosely by DFT, which in a few left the potential's cell as it was.", "The energies of the metals with a U, and of O₂, F₂ and Cl₂, each have a shift that is fitted to measured formation enthalpies.", "In our tests on fluorides of Cr and Co, the method favoured the metal's higher valence by about 0.2 eV per metal atom, which bears on the energy above the hull.", "A label such as Cr1 counts that element's sites, in the structure's order.", "The formation energy is relative to Cr's fitted energy, black P (measured enthalpies usually start from red P or else from white P, which lies higher), O₂'s fitted energy and F₂'s fitted energy.", "Our list of phases has no other structure of this formula, so none was compared.", "The relaxed crystal is itself among the listed phases, one from the Materials Project.", "r²SCAN+U can choose the wrong magnetic order, or give one to a crystal that really has none."], "caution": "Some of these results are doubtful; see the notes after them.", "structure": {"cell": {"a": 5.057, "b": 5.091, "c": 7.16, "alpha": 107.14, "beta": 109.05, "gamma": 96.7}, "sites": [["Cr", "1a", 0, 0, 0], ["Cr", "1b", 0, 0, 0.5], ["P", "2i", 0.3268, 0.6465, 0.2621], ["O", "2i", 0.1266, 0.6833, 0.3853], ["O", "2i", 0.2592, 0.7961, 0.0993], ["O", "2i", 0.2949, 0.334, 0.1456], ["O", "2i", 0.3627, 0.2293, 0.5789], ["F", "2i", 0.1136, 0.9404, 0.7633]], "relaxed_in": "r²SCAN+U (U = 1 eV on Cr)", "before_relaxation": {"source": "a calculated one from the Materials Project", "space_group": "P-1", "cell": {"a": 5.152, "b": 5.164, "c": 7.295, "alpha": 107.21, "beta": 109.22, "gamma": 96.41}, "sites": [["Cr", "1a", 0, 0, 0], ["Cr", "1b", 0, 0, 0.5], ["P", "2i", 0.3278, 0.6459, 0.2643], ["O", "2i", 0.1315, 0.6836, 0.3881], ["O", "2i", 0.2582, 0.7915, 0.1018], ["O", "2i", 0.2949, 0.3347, 0.1499], ["O", "2i", 0.3649, 0.2346, 0.5808], ["F", "2i", 0.117, 0.9424, 0.7648]]}}, "values": {"formation_energy_eV_per_atom": -2.346, "energy_above_hull_meV_per_atom": 45, "band_gap_eV": 0.21, "gap_is_direct": false, "least_direct_gap_eV": 0.24, "density_g_per_cm3": 3.41, "volume_Å3_per_atom": 11.56, "magnetic_order": "ferromagnetic", "kind_of_order_is_decided_in_this_method": true, "net_moment_μB_per_formula_unit": 2.0, "dimensions_of_bonding": 3, "is_polar": false, "nearest_neighbours_Å": {"P–O": 1.52, "Cr–O": 1.86, "Cr–F": 1.91}, "neighbours": {"Cr1 and Cr2": "4 O at 1.86 to 1.88 Å and 2 F at 1.91 Å [CrO₄F₂ octahedron]", "P": "4 O (1 at 1.52, 1 at 1.53 and 2 at 1.54 Å)", "O1, O2, O3 and O4": "1 P at 1.52 to 1.54 Å and 1 Cr at 1.86 to 1.88 Å (P–O–Cr 131 to 149°)", "F": "2 Cr at 1.91 Å (139° apart)"}, "shortest_distances_of_other_pairs_Å": {"Cr–Cr": 3.58}, "lowest_mixture_of_other_formulas": [{"formula": "Cr2P4O13", "space_group": "P2_1/c", "share_of_atoms": 0.452, "formation_energy_eV_per_atom": -2.445, "structure_is_from": "the Materials Project"}, {"formula": "CrPO4", "space_group": "Imma", "share_of_atoms": 0.286, "formation_energy_eV_per_atom": -2.47, "structure_is_from": "the Materials Project"}, {"formula": "CrF3", "space_group": "R-3c", "share_of_atoms": 0.191, "formation_energy_eV_per_atom": -3.044, "structure_is_from": "the Materials Project"}, {"formula": "O2", "share_of_atoms": 0.071}], "energy_above_that_mixture_meV_per_atom": 45}, "notes_on_the_results": {"notes": ["Through its 4 O and 2 F, each Cr shares corners with 2 Cr (Cr–F–Cr 139°) and 4 P. Through its 4 O, P shares corners with 4 Cr.", "The gap depends on the magnetic order: on the k-points of the final runs in r²SCAN+U, an order with opposed spins at +4.5 meV per Cr has a gap about 0.5 eV wider than the given order's.", "Occupations of the d shells' natural orbitals, out of 1 for each spin, with U = 1 eV on Cr: Cr1, majority 0.97 × 2, 0.44, 0.40, 0.28 and minority 0.32, 0.25, 0.19, 0.12 × 2; Cr2, majority 0.97, 0.96, 0.43, 0.39, 0.29 and minority 0.32, 0.25, 0.19, 0.13, 0.12.", "The electrons with a U may settle in several states, and this is the lowest that a search found in this cell.", "The band gap is indirect, from a point near k = (0.04, 0.04, −0.5) to a point near k = (0.04, 0.04, 0.17). At their nearest, the two edges' k-points lie 0.29 Å⁻¹ apart. Both edges of the gap belong to the majority spin. The least direct gap within one spin lies at a point near k = (0.04, 0.04, 0.22). Here k is in the reciprocal axes of the conventional cell.", "In our tests on oxides of tetravalent or pentavalent Cr, so narrow a gap in r²SCAN with a U was typically a quarter of HSE06's. So it may be several times too narrow, though the only one that we could set against measurement was too wide."]}, "run_times": {"relaxation_and_ground_state": ["The learned potential PET-OMat, first guess at the structure, which DFT may not use (14 atoms): 11 s on 4 vCPUs (Intel Xeon).", "r²SCAN+U single point, 66 runs: from 9 s (14 atoms, 72 k-points, spin-polarised) to 82 s (28 atoms, 180 k-points, spin-polarised) on 16 vCPUs, summing to 21 min.", "r²SCAN+U single point, 9 runs (14 atoms, light settings): from 11 s to 15 s (both of those: 45 k-points, spin-polarised) on 4 vCPUs (AMD EPYC), summing to 1.9 min.", "r²SCAN+U search for the lowest filling of the orbitals, 4 runs (14 atoms, 18 k-points, spin-polarised, light settings): 12 to 38 s each on 4 vCPUs (AMD EPYC), summing to 96 s.", "r²SCAN+U relaxation, 11 runs (spin-polarised): from 22 s (14 atoms, 96 k-points, 7 steps) to 1.8 min (28 atoms, 72 k-points, 9 steps) on 16 vCPUs (AMD EPYC), summing to 8.8 min.", "r²SCAN+U single point with band energies, 3 runs (14 atoms, 360 k-points, spin-polarised): from 23 s (bands at 45 k-points) to 44 s (bands at 390 k-points) on 16 vCPUs (AMD EPYC), summing to 1.7 min.", "Together these used 8.6 vCPU-hours."]}}